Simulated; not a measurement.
{"formula": "Cu2CdSiSe4", "space_group": "Pmn2_1", "property": "Seebeck coefficient against doping and temperature", "of": {"carriers": "electrons"}, "method": {"name": "Boltzmann equation at a constant relaxation time, on HSE06's bands with spin–orbit coupling, as our own script fitted them to its levels and r²SCAN's", "program": "The DFT code and BoltzTraP2 26.3.1", "known_error": "In our tests on 16 doped crystals with gaps under 1 eV in r²SCAN, it missed 66 measured coefficients by 20 μV/K in the median, and nine in ten by under 70. Our checks add no k-points between the lines that a note describes, so a value can occasionally be off by several times what they show, above all where many bands cross near an edge, as in a supercell."}, "notes": ["Each mass is that of one parabolic band with as many electrons and the same conductivity or Seebeck coefficient.", "The values without an axis are for grains of all orientations side by side.", "While one sign of carrier conducts, the coefficient depends on how the relaxation time changes with energy, and not on its length. The second set of values has scattering in proportion to the density of states, which in doped crystals missed measurements by more, nearly always falling short, and sometimes had the wrong sign.", "The highest power factor is sought among the dopings of 10¹⁷ to 10²¹ per cm³ that give the coefficient the carriers' own sign, and leave the Fermi level within 0.5 eV of the gap.", "Doping only moves the Fermi level in the static crystal's bands, which is crude at 10²¹ per cm³. Phonon drag and polarons are left out, and whether the crystal can be so doped or so heated isn't calculated.", "The remaining notes are on the crystal's structure and ground state.", "r²SCAN puts Cu's and Ag's filled d levels too high, so such a compound's gap is typically 0.6 to 1.1 eV too narrow, and can close."], "structure": {"cell": {"a": 8.016, "b": 6.809, "c": 6.569}, "sites": [["Cu", "4b", 0.2521, 0.1755, 0], ["Cd", "2a", 0, 0.6514, 0.0052], ["Si", "2a", 0, 0.3218, 0.5073], ["Se", "2a", 0, 0.2924, 0.1576], ["Se", "2a", 0, 0.6474, 0.6003], ["Se", "4b", 0.2277, 0.1572, 0.635]], "relaxed_in": "r²SCAN", "starting_structure": "a calculated one from the Materials Project"}, "values": {"net_doping_per_cm3": [1e+18, 1e+19, 1e+20, 1e+21], "seebeck_coefficient_microvolt_per_K": {"300 K": [-247, -90, -25, null], "600 K": [-338, -158, -49, null], "900 K": [-395, -207, -77, null]}, "seebeck_coefficient_with_scattering_by_density_of_states_microvolt_per_K": {"300 K": [-200, -55, -5, null], "600 K": [-283, -107, -12, null], "900 K": [-334, -148, -20, null]}, "seebeck_coefficient_by_axis_microvolt_per_K": {"a": {"300 K": [null, -92, -27, null], "600 K": [-341, -161, -54, null], "900 K": [-400, -212, -86, null]}, "b": {"300 K": [-246, -89, -23, null], "600 K": [-336, -156, -47, null], "900 K": [-393, -205, -73, null]}, "c": {"300 K": [-246, -89, -23, null], "600 K": [-336, -156, -46, null], "900 K": [-392, -204, -68, null]}}, "conductivity_over_relaxation_time_1e18_per_ohm_m_s": {"300 K": [0.19, 1.7, 12, null], "600 K": [0.17, 1.6, 12, null], "900 K": [0.16, 1.5, 11, null]}, "conductivity_over_relaxation_time_by_axis_1e18_per_ohm_m_s": {"a": {"300 K": [null, 1.8, 14, null], "600 K": [0.18, 1.7, 14, null], "900 K": [0.17, 1.6, 13, null]}, "b": {"300 K": [0.17, 1.6, 11, null], "600 K": [0.16, 1.5, 10, null], "900 K": [0.14, 1.4, 9.9, null]}, "c": {"300 K": [0.19, 1.8, 12, null], "600 K": [0.18, 1.7, 12, null], "900 K": [0.16, 1.5, 11, null]}}, "undoped_seebeck_coefficient_microvolt_per_K": {"900 K": -642}, "undoped_seebeck_coefficient_with_scattering_by_density_of_states_microvolt_per_K": {"900 K": -860}, "undoped_seebeck_coefficient_by_axis_microvolt_per_K": {"a": {"900 K": -550}, "b": {"900 K": -696}, "c": {"900 K": -698}}, "undoped_conductivity_over_relaxation_time_1e18_per_ohm_m_s": {"900 K": 0.00034}, "undoped_conductivity_over_relaxation_time_by_axis_1e18_per_ohm_m_s": {"a": {"900 K": 0.00038}, "b": {"900 K": 0.0003}, "c": {"900 K": 0.00034}}, "undoped_carriers_of_each_sign_per_cm3": {"900 K": 1800000000000000.0}, "fermi_level_above_the_conduction_band_bottom_eV": {"300 K": [0.0, 0.11, 0.43, null], "600 K": [-0.07, 0.08, 0.42, null], "900 K": [-0.16, 0.04, 0.4, null]}, "conductivity_mass_in_electron_masses": {"300 K": [0.15, 0.16, 0.23, null], "600 K": [0.16, 0.17, 0.24, null], "900 K": [0.18, 0.19, 0.25, null]}, "seebeck_mass_in_electron_masses": {"300 K": [0.14, 0.15, 0.18, null], "600 K": [0.15, 0.15, 0.18, null], "900 K": [0.15, 0.16, 0.19, null]}, "highest_power_factor_over_relaxation_time_1e10_W_per_m_K2_s": {"300 K": 1.5, "600 K": 4.1, "900 K": 7.4}, "doping_at_that_power_factor_per_cm3": {"300 K": 5e+18, "600 K": 1e+19, "900 K": 3e+19}, "seebeck_coefficient_at_that_power_factor_microvolt_per_K": {"300 K": -132, "600 K": -135, "900 K": -134}, "gap_of_these_bands_eV": 1.53}, "ground_state": {"method": "r²SCAN", "program": "dft", "energy_above_hull_meV_per_atom": 0, "magnetic_order": "none"}, "notes_on_the_results": {"notes": ["The bands are r²SCAN's, corrected by a fit to HSE06's own levels at 38 k-points. Near the edges the fit misses a point that is left out of it by about 7 meV, on average.", "The bands have a gap of 1.53 eV, against a gap of 0.78 eV in r²SCAN with spin–orbit coupling.", "Within 0.3 eV of their bottom, the conduction bands have minima at Γ (one valley).", "The sums count the calculated bands' states within 1.2 eV of the band edges, with BoltzTraP2's limit on the Fermi function's argument (fd._FD_XMAX) set to 60. For the second set, our script finds the mean squared velocity at each energy in bins of 0.005 meV, on up to eight randomly shifted k-meshes.", "BoltzTraP2 interpolated the bands from 439 k-points that symmetry leaves distinct, and misses further points near the edges by about 1 meV. The crystal's lattice planes lie up to 8.0 Å apart, so each k-point near a band edge was put on a line of 12 across the zone, at right angles to those planes. As a check, the sums were repeated with lines of half as many, and with a Fourier series that is smoother from one line to the next, each time with other random shifts. That changes the given tables of Seebeck coefficients and conductivities by 5% or less, with a coefficient's size taken as at least 86 μV/K and at most 500. Any that it changes by over 5%, or doesn't give, is null, as is an axis's coefficient wherever its conductivity is. So is any mass or power factor that rests on one, or itself changes by over 10%, or whose best doping isn't settled.", "The undoped values hang on the gap, and the coefficient above all on the assumption that electrons and holes have the same relaxation time. At 900 K they hold only for a perfect crystal, since a real one's defects can outnumber so few carriers. At 300 and 600 K so few carriers cross the gap that they aren't given.", "A Seebeck coefficient is also null where the Fermi level would lie over 0.5 eV beyond the gap, which wasn't calculated."]}, "run_times": {"this_property": ["r²SCAN+SOC single point with band energies, 12 runs (16 atoms, 54 k-points): from 33 s (bands at 8 k-points) to 4.4 min (bands at 57 k-points) on 16 vCPUs, summing to 21 min.", "Gaussian-process model of a hybrid's correction to the bands, 3 runs: 1 to 2 s each on 4 vCPUs (AMD EPYC), summing to 4 s.", "HSE06+SOC single point with band energies, 5 runs (16 atoms, 18 k-points, bands at 6 k-points, light settings): 3.2 to 7.8 min each on 32 vCPUs (AMD EPYC), summing to 22 min.", "BoltzTraP2, band interpolation and Boltzmann transport, 3 runs (16 atoms, 18 bands): from 25 s to 36 s (both of those: 439 irreducible k-points) on 4 vCPUs (AMD EPYC), summing to 93 s.", "BoltzTraP2, band interpolation and search for valleys (16 atoms, 18 bands, 107 irreducible k-points): 11 s on 4 vCPUs (AMD EPYC).", "Together these used 18 vCPU-hours."]}}